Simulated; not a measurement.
{"formula": "Mg2PN3", "space_group": "Cmc2_1", "property": "point defect", "of": {"defect": "V on Mg's site"}, "method": {"name": "r²SCAN supercell at one k-point, searched from several starting structures in PBEsol, relaxed in VASP, given its energies by single points in our DFT code, corrected for its size, and set against HSE06's band edges", "program": "VASP 6.6.1 for the supercells' structures, with our DFT code for their energies, our DFT code for the band edges and the permittivity, and pydefect 0.10.1 for the correction", "known_error": "Twenty-nine levels of Ti to Cu, nearly all in tetrahedral semiconductors, were 0.2 eV from measured ones on average, but both in gaps of over 3.5 eV were 0.8 too high; formation energies were 0.5 eV off for Schottky and Frenkel pairs, nearly all in halides, and a like calculation of neutral oxygen vacancies was 0.8 eV off. All those tests but the oxygen vacancies' had VASP's energies for the supercells, and not our DFT code's. The cells weren't relaxed again in our DFT code, which would usually change the energies only slightly. A capture's relaxation and emission peak are more sensitive to that."}, "notes": ["Charges from +3 to −3 were calculated, in a supercell of 72 atoms whose images lie 9.7 Å apart. There, at one mean-value k-point, away from Γ, VASP relaxed 37 defect structures with PBEsol, and then, with r²SCAN, the best at each charge that the defect held. A relaxation stops, often at its first step in the second functional, once it is predicted to gain under 4 meV more in the first or 8 meV in the second, and that gain is counted. One that runs out of steps may have up to 50 meV left. The size correction (after Kumagai and Oba) uses a static permittivity of 7.4 to 12.8 by axis.", "The remaining notes are on the crystal's structure and ground state.", "The gap in r²SCAN is typically 20 to 30% too narrow, by our tests."], "caution": "Some of these results are doubtful; see the notes after them.", "structure": {"cell": {"a": 9.723, "b": 5.653, "c": 4.708}, "sites": [["Mg", "8b", 0.1633, 0.1662, 0], ["P", "4a", 0, 0.338, 0.478], ["N", "4a", 0, 0.3901, 0.1236], ["N", "8b", 0.1405, 0.1968, 0.5498]], "relaxed_in": "r²SCAN", "starting_structure": "a calculated one from the Materials Project"}, "values": {"host_band_gap_eV": 5.06, "stable_charges": [3, 2, 1, 0, -1], "transition_levels": [{"charges": "+3/+2", "above_valence_band_eV": 0.08, "below_conduction_band_eV": 4.99}, {"charges": "+2/+1", "above_valence_band_eV": 1.03, "below_conduction_band_eV": 4.04}, {"charges": "+1/0", "above_valence_band_eV": 2.57, "below_conduction_band_eV": 2.5}, {"charges": "0/-1", "above_valence_band_eV": 4.14, "below_conduction_band_eV": 0.93}], "formation_energy_with_fermi_level_at_valence_band_top_eV": {"+3": -2.0, "+2": -1.92, "+1": -0.9, "0": 1.67, "-1": 5.81, "-2": 11.27, "-3": 16.3}, "formation_energy_with_fermi_level_in_mid_gap_eV": 1.64, "growth_for_these_energies": {"favours_the_defect": "most", "chemical_potentials_from_elements_at_0_K_eV": {"V": -1.68, "Mg": -1.75}, "in_equilibrium_with": ["N₂ gas at 1000 K and 1 bar", "solid VN from the Materials Project", "solid VP from the Materials Project"]}, "unpaired_electrons": {"+3": 0, "+2": 1, "+1": 2, "0": 3, "-1": 4}, "capture_of_a_carrier": {"charge_before": 0, "captures": "hole", "zero_phonon_line_eV": 2.57, "relaxation_energy_eV": 0.88, "mean_phonon_energy_meV": 75, "huang_rhys_factor": 11.7, "classical_barrier_to_nonradiative_capture_eV": 0.81, "emission_peak_if_radiative_eV": 1.69, "emission_width_at_300_K_eV": 0.64}}, "ground_state": {"method": "r²SCAN", "program": "our DFT code", "energy_above_hull_meV_per_atom": 0, "magnetic_order": "none"}, "notes_on_the_results": {"notes": ["Aligned by the mean electrostatic potential, HSE06's valence-band top lies 0.64 eV below r²SCAN's, and its conduction-band bottom 0.12 eV above r²SCAN's, whose gap is 4.30 eV with the supercell's settings. Unless it is said below, a deep level stays put while those edges move, so its depth changes by that edge's shift.", "The formation energies and levels are from single points in our DFT code with r²SCAN, at the same k-point, on the structures that VASP relaxed: the perfect cell's and the defect's at charges of +3, +2, +1, 0, −1, −2 and −3. The elements' energies are our DFT code's too, as the chemical potentials are. The structures, the spins, the orbitals that decide which states count and the relaxation that follows a capture are VASP's. So are r²SCAN's own gap and band edges above.", "At a charge of +3, it has 5 N at 1.85 to 2.19 Å, where Mg had 4 N at 2.07 to 2.14 Å. At a charge of +2, with one unpaired electron and 88% of the atoms' spin on one V, it has 4 N at 1.90 to 2.03 Å, where Mg had 4 N at 2.07 to 2.14 Å. At a charge of +1, with two unpaired electrons and 95% of the atoms' spin on one V, it has 4 N at 2.01 to 2.08 Å, where Mg had 4 N at 2.07 to 2.14 Å. At a charge of 0, with three unpaired electrons and 96% of the atoms' spin on one V, it has 5 N at 2.11 to 2.39 Å, where Mg had 4 N at 2.07 to 2.14 Å. At a charge of −1, with four unpaired electrons and 94% of the atoms' spin on one V, it has 5 N at 2.20 to 2.44 Å, where Mg had 5 N at 2.07 to 2.60 Å.", "At a charge of 0 the defect can capture a hole from the valence-band top, which frees 2.57 eV. The atoms then move, by 1.9 amu^½ Å in mass-weighted distance, and give 0.88 eV to phonons, so the emission peaks at 1.69 eV. Of that relaxation, 0.30 eV is the correction for the cell's size, mostly for the ions' polarisation beyond it. The motion and its forces are only those within the cell. By the forces that set off that motion, the phonons' mean energy is 75 meV, and so the Huang–Rhys factor is 12. That makes the band 0.61 eV wide at half its height in the cold, and 0.64 eV at 300 K. The two states' parabolas cross 0.81 eV up, which is the classical barrier to capture without light. Any error in HSE06's gap passes into these energies. Stiff modes rule the phonons' mean energy, so the Huang–Rhys factor is a lower bound. This isn't the light of a transition within V's own d or f shells, which wasn't calculated. In our tests in GaN, this method's emission peaks were 0.15 to 0.9 eV too low.", "Where V has a partly filled d or f shell, its levels are less sure, since r²SCAN misplaces such a shell. That near the valence-band top, and at so high a charge, (+3/+2) may not lie in the gap at all, given the error of the correction for the cell's size.", "N₂ is taken as no richer than at 1000 K and 1 bar, and all else is at 0 K. With the Fermi level less than 0.96 eV above the valence-band top its energy is below zero, so it would form until it had pushed the Fermi level back.", "The size correction reaches 2.1 eV, so the energy at a charge of +3 and −3 is less sure. The level (+3/+2) lies inside r²SCAN's own valence band, and would leave the gap if it moved with that edge to HSE06's. Only the nearest neighbours are listed, so longer bonds may be left out. HSE06 often makes so wide a gap too narrow, by a few tenths of an eV or, in the widest, by over 2 eV, so levels may lie further from one edge or both than is given, and one just inside the true gap may be missed. The edges' error also passes into the formation energies of charged states, and of those with a shallow or localised carrier."]}, "run_times": {"this_property": ["Our DFT code, r²SCAN single point, 9 runs: from 4 s (12 atoms, 72 k-points) to 54 s (72 atoms, 1 k-point, spin-polarised, charged cell) on 4 vCPUs, summing to 4.6 min.", "Our DFT code, HSE06 single point with band energies (12 atoms, 48 k-points, bands at 5 k-points): 20 s on 16 vCPUs (AMD EPYC).", "Our DFT code, r²SCAN single point with band energies (12 atoms, 126 k-points, bands at 4 k-points): 8 s on 4 vCPUs (AMD EPYC).", "Our DFT code, r²SCAN DFPT Γ-point phonons, permittivity and Born charges with their ground state (12 atoms, 72 k-points, further k-points of its own for the field's response): 19 s on 16 vCPUs (Intel Xeon).", "pydefect, finite-size charge corrections, 41 runs: 2 to 4 s each on 4 vCPUs, summing to 86 s.", "Its runs, timed or not, include those on the perfect crystal, and any on an element, but not those behind its hull of competing phases."]}}